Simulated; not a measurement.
{"formula": "Pb2Tb2O7", "space_group": "Fd-3m", "property": "band gap", "method": {"name": "HSE06, without phonons or spin–orbit coupling, but for the values that name the coupling", "program": "our DFT code", "known_error": "In our tests on six semiconductors with 4f electrons in the core, HSE06's gap was narrower than the measured one, mostly an edge of absorption, by 0.35 eV on average and by up to 0.6."}, "notes": ["Real 4f levels can lie within the gap, and absorb light below it.", "The remaining notes are on the crystal's structure and ground state.", "Tb is calculated as trivalent, with its 4f electrons held in the core, so their moment and levels are left out. Its PAW file is pslibrary's, regenerated with an added f projector that was set by agreement with VASP.", "The ground state's values with spin–orbit coupling are our DFT code's without it, plus the changes that VASP finds in r²SCAN, since our DFT code can't add it with our PAW files that hold 4f electrons in the core."], "values": {"band_gap_eV": 2.29, "gap_type": "direct", "valence_top_at": "Γ", "conduction_bottom_at": "Γ", "least_direct_gap_eV": 2.29, "band_gap_with_spin_orbit_eV": 2.25, "least_direct_gap_with_spin_orbit_eV": 2.25}, "structure": {"origin_choice": 2, "cell": {"a": 10.683}, "sites": [["Pb", "16c", 0, 0, 0], ["Tb", "16d", 0.5, 0.5, 0.5], ["O", "8b", 0.375, 0.375, 0.375], ["O", "48f", 0.3473, 0.125, 0.125]], "relaxed_in": "r²SCAN", "starting_structure": "a calculated one from the Materials Project"}, "ground_state": {"method": "r²SCAN", "program": "our DFT code", "energy_above_hull_meV_per_atom": 0, "band_gap_eV": 1.49, "band_gap_with_spin_orbit_eV": 1.45, "magnetic_order_without_4f_moments": "none"}, "notes_on_the_results": {"notes": ["The gap with spin–orbit coupling is HSE06's, less the 0.04 eV that the coupling takes from the gap in VASP's r²SCAN on this structure. That is only an estimate. The least direct gap with it is estimated in the same way. The coupling can't be added in our DFT code, since our PAW files with 4f electrons in the core are only scalar-relativistic.", "The remaining notes are on the crystal's structure and ground state.", "Tb's filled 4f level can really lie above the anions' bands, and narrow the gap greatly. Tb₂O₃'s measured optical gap is 3.8 eV (quoted by Gillen et al., arXiv:1208.0503), while in our test HSE06 gave 5.1 with Tb's 4f shell frozen."]}, "run_times": {"this_property": ["Our DFT code, HSE06 single point (22 atoms, 4×4×4 k-mesh): 38 s on 16 vCPUs (AMD EPYC)."]}}